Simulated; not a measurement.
{"formula": "WMoSeS3", "space_group": "P3m1", "property": "point defect", "of": {"defect": "S vacancy", "site": ["S", "1b", "1/3", "2/3", 0.4305]}, "method": {"name": "DD-RSH-CAM supercell at one k-point, with the atoms held where r²SCAN+rVV10 left them after a search in PBEsol, and corrected for its size", "program": "VASP 6.6.1, with our DFT code for the band gap and the permittivities, and pydefect 0.10.1 for the correction", "known_error": "Seven anion vacancies' levels were 0.2 eV from measured ones on average."}, "caution": "Some of these results are doubtful; see the notes after them.", "values": {"stable_charges": null, "transition_levels": null}, "structure": {"cell": {"a": 3.201, "c": 25.276}, "sites": [["W", "1a", 0, 0, 0], ["W", "1b", "1/3", "2/3", 0.2461], ["Mo", "1a", 0, 0, 0.4917], ["Mo", "1b", "1/3", "2/3", 0.7455], ["Se", "1a", 0, 0, 0.6784], ["Se", "1a", 0, 0, 0.8125], ["S", "1a", 0, 0, 0.1847], ["S", "1a", 0, 0, 0.3075], ["S", "1b", "1/3", "2/3", 0.0614], ["S", "1b", "1/3", "2/3", 0.4305], ["S", "1b", "1/3", "2/3", 0.5529], ["S", "1b", "1/3", "2/3", 0.9386]], "relaxed_in": "r²SCAN+rVV10", "starting_structure": "a calculated one from the Alexandria database"}, "ground_state": {"method": "r²SCAN+rVV10", "program": "our DFT code", "energy_above_hull_meV_per_atom": 10, "magnetic_order": "none"}, "notes_on_the_results": {"notes": ["Charges from +2 to −2 were calculated, in a supercell of 108 atoms whose images lie 9.6 Å apart. There, at one mean-value k-point, away from Γ, VASP relaxed eleven defect structures with PBEsol, and then, with r²SCAN+rVV10, the best at each charge that the defect held. A relaxation stops, often at its first step in the second functional, once it is predicted to gain under 4 meV more in the first or 8 meV in the second, and that gain is counted. One that runs out of steps may have up to 50 meV left. The size correction (after Kumagai and Oba) uses a static permittivity taken as 5.9 to 14.6 by axis. In our DFT code's perturbation theory with r²SCAN a polar vibration is too near zero in frequency to fix the permittivity, and that vibration is taken as real and very soft. Of three sites it is on the one that is lowest at a charge of +2, by 0.22 and 0.24 eV in PBEsol. Its other charges were started only there, and on another site its levels may differ. Of the six sites that S has, only three were calculated.", "VASP then ran DD-RSH-CAM on three of the defect's structures and on the perfect cell, with the atoms held. Those are the states that were stable in r²SCAN or might become so, and the hybrid hasn't tested any other charge. The valence-band top is the perfect cell's highest level, moved by r²SCAN's step from its k-point to the true top, and the gap of 1.2 eV is DD-RSH-CAM's by our DFT code. These values leave out spin–orbit coupling, which narrows the ground state's gap by 0.02 eV. DD-RSH-CAM's share of exact exchange falls from 100% at short range to 9% at long range, which is the inverse of the crystal's electronic permittivity, and is half way between at 0.4 Å. Where a band edge is made of d levels whose shell isn't full, DD-RSH-CAM's gap can be far too wide: by 1 to 3 eV in the monoxides from MnO to NiO (Liu et al., 2020, J. Phys.: Condens. Matter 32, 015502). In our tests it is 0.7 eV too wide in TiO₂, whose shell is empty, and in LiCoO₂, whose cobalt has no moment, it is 6.5 eV where HSE06 gives 4.2.", "Its levels in DD-RSH-CAM aren't settled, since not every run finished soundly.", "Counting from the valence-band top, the study from r²SCAN+rVV10's energies, in HSE06's gap of 1.1 eV, has (0/−1) at 0.79 eV; (−1/−2) at 1.09 eV. That puts (0/−1) 0.33 eV and (−1/−2) 0.03 eV below HSE06's conduction-band bottom.", "These further numbers aren't settled. By DD-RSH-CAM's own states, at 0 and −1, (0/−1) lies 0.34 eV below the conduction-band bottom.", "The remaining notes are on the crystal's structure and ground state.", "At its size, the gap in r²SCAN+rVV10 is typically 20 to 40% too narrow, by our tests, and can be under half the real one."]}, "run_times": {"this_property": ["Our DFT code, r²SCAN DFPT permittivity and Born charges with their ground state (12 atoms, 144 k-points, further k-points of its own for the field's response): 33 s on 16 vCPUs (AMD EPYC).", "Our DFT code, RPA@r²SCAN dielectric matrix at one q-point with its ground state (12 atoms, 9 k-points, 936 empty bands, 150 eV screening cutoff): 42 s on 16 vCPUs (Intel Xeon).", "Our DFT code, DD-RSH-CAM single point, 2 runs (12 atoms, 144 k-points): 35 to 38 min each on 16 vCPUs (Intel Xeon).", "Our DFT code, DD-RSH-CAM's screened stand-in single point with band energies (12 atoms, 144 k-points, bands at 2 k-points): 61 min on 16 vCPUs (Intel Xeon).", "Our DFT code, r²SCAN single point, 2 runs (12 atoms): 10 s (49 k-points) and 19 s (225 k-points) on 4 vCPUs (AMD EPYC).", "Our DFT code, r²SCAN single point with band energies (12 atoms, 144 k-points, bands at 122 k-points): 15 s on 16 vCPUs (AMD EPYC).", "Our DFT code, r²SCAN single point with band energies, 2 runs (12 atoms, 144 k-points): 19 s (bands at 21 k-points) and 24 s (bands at 38 k-points) on 4 vCPUs (AMD EPYC).", "Our DFT code, HSE06 single point with band energies (12 atoms, 144 k-points, bands at 2 k-points): 66 min on 16 vCPUs (Intel Xeon).", "Our DFT code, HSE06 single point (12 atoms, 144 k-points): 51 min on 16 vCPUs (Intel Xeon).", "Our DFT code, r²SCAN single point with band energies (12 atoms, 144 k-points, bands at 4 k-points): 21 s on 4 vCPUs (Intel Xeon).", "Our DFT code, r²SCAN DFPT Γ-point phonons, permittivity and Born charges with their ground state (12 atoms, 144 k-points, further k-points of its own for the field's response): 80 s on 16 vCPUs (Intel Xeon).", "pydefect, finite-size charge corrections, 12 runs: 2 to 4 s each on 4 vCPUs, summing to 33 s.", "Its runs, timed or not, include those on the perfect crystal, and the semilocal search for the defect's structures."]}}